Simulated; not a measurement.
{"formula": "ErAuSn", "space_group": "P6_3mc", "property": "optical response and colour of a metal", "method": {"name": "r²SCAN", "program": "our DFT code", "known_error": "In our tests on 21 metals, its reflectance near 633 nm missed the measured one by 4 percentage points in the median, but by 19 to 28 in copper, TiN and AuAl₂, and in an earlier test by 38 in VN."}, "notes": ["The spectrum is that of independent particles, without local fields or spin–orbit coupling. The free electrons' damping isn't calculated, but taken as 0.1 eV. The transitions between bands are smeared by 0.1 eV, and their lifetimes, which would smooth peaks and dips, are left out.", "A reflectance is a flat surface's at normal incidence, and the colour is that of its mirror reflection in daylight. They and ε are means over polarisations. The film is free-standing and has that mean ε, and the sunlight is AM1.5G. The sphere is far smaller than the wavelength, and a value for a range is a mean over photon energy.", "r²SCAN puts the filled d bands of Au too high, so any transitions from them begin too low, in a true metal by some tenths of an eV. The 4f electrons of Er are held in the core, so every transition from or to them is missing.", "The lowest plasmon is taken as the first energy at which ε₁ rises through zero with an ε₂ under 2, or under 5 if that zero is sharp. The strongest peak of energy loss can lie far higher. Over 8 eV ε₁ often grazes zero, so the plasmon can be many eV wide, and another zero could have counted. Its energy hasn't been tested against measurement.", "The remaining notes are on the crystal's structure and ground state.", "Er is calculated as trivalent, with its 4f electrons held in the core, so their moment and levels are left out. Its PAW file is pslibrary's, regenerated with an added f projector that was set by agreement with VASP.", "The ground state's values with spin–orbit coupling are our DFT code's without it, plus the changes that VASP finds in r²SCAN, since our DFT code can't add it with our PAW files that hold 4f electrons in the core."], "values": {"unscreened_plasma_energy_of_free_electrons_eV": 1.74, "least_unscreened_plasma_energy_over_polarisations_eV": 1.15, "polarisation_of_plasmon_and_onset": "across c", "lowest_plasmon_eV": 13.52, "interband_onset_eV": null, "reflectance_percent": {"450 nm": 55, "550 nm": 56, "633 nm": 55, "650 nm": 54}, "permittivity_at_633_nm": {"ε1": 24, "ε2": 28}, "interband_ε2": {"0.5 eV": 0.59, "0.75 eV": 6.0, "1 eV": 15, "1.25 eV": 16, "1.5 eV": 14, "2 eV": 29, "3 eV": 16, "5 eV": 7.6}, "colour_CIELAB": {"L*": 79, "a*": -1, "b*": 0, "C*": 1}, "sunlight_absorbed_by_an_opaque_piece_percent": 49, "daylight_through_a_10_nm_film_percent": 14, "width_of_hyperbolic_range_eV": 0.0, "absorption_of_a_small_sphere_in_water_um2_per_um3": {"400 to 700 nm": 9.6, "700 to 1350 nm": 2.6}, "mean_interband_ε2_from_800_to_2500_nm": 11}, "structure": {"cell": {"a": 4.638, "c": 7.413}, "sites": [["Er", "2a", 0, 0, 0], ["Au", "2b", "1/3", "2/3", 0.1645], ["Sn", "2b", "1/3", "2/3", 0.7728]], "relaxed_in": "r²SCAN", "starting_structure": "a calculated one from the Open Quantum Materials Database"}, "ground_state": {"method": "r²SCAN", "program": "our DFT code", "energy_above_hull_meV_per_atom": 70, "magnetic_order_without_4f_moments": "none"}, "notes_on_the_results": {"notes": ["The free electrons' plasma energy is 1.74 eV (2.0 across c and 1.1 along c). The plasmon is given for light polarised across c, where the crystal conducts best. That polarisation's ε₁ first rises through zero at 0.42 eV, but with an ε₂ of 7.8 that is too damped to count as a plasmon. The lowest zero that is sharp, or has little loss, is the plasmon at 13.52 eV.", "Up to 8 eV, the mean ε₂ of the transitions between bands has local peaks of 20 at 1.2 eV and 29 at 2.2 eV. For light polarised across c, the ε₂ of the transitions between bands is already over 1 at 0.3 eV, the lowest energy that is looked at, so no onset is given. A clear window, in which it stays under 1 just above the plasmon, is looked for only where the plasmon lies under 5 eV.", "The absorption of a small sphere of it in water has no strong, clear peak between 0.5 and 5 eV, but rises to 72 μm² per μm³ by 5 eV. The sphere's plasmon needs ε₁ near −3.5 and a small ε₂.", "From 2.54 eV to 3.80 eV, ε₁ is negative for one polarisation and positive for another, and that is the widest of several such stretches. But to count as hyperbolic it has to be larger in size than ε₂ in both, and no such range is 0.05 eV wide. Within that stretch it comes nearest at 3.48 eV, where ε is 4.0 + 14i across c and −2.7 + 9.7i along c.", "The remaining notes are on the crystal's structure and ground state.", "The crystal lies 70 meV per atom above another structure of this formula, a measured one (COD 1510129) in space group F-43m."]}, "run_times": {"this_property": ["Our DFT code, r²SCAN single point with independent-particle optics (6 atoms, 600 k-points, 50 empty bands, k·p interpolation between the k-points): 15 min on 4 vCPUs (AMD EPYC)."]}}